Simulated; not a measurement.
{"formula": "MnFeAlSi", "space_group": "Pmmm", "property": "orbital make-up of the electronic states", "method": {"name": "r²SCAN, with Löwdin's projections of the states", "program": "our DFT code", "known_error": "In our tests on 61 crystals, our DFT code and VASP agreed within 0.05 eV on a centre and 1 point on a share nine times in ten, but another choice of orbitals often changes a share by 10 to 60% of itself, and typically moves a centre by 0.1 eV, or by 0.3 for an early metal's d and 0.7 for a metal's p."}, "notes": ["Our DFT code projects the states on free atoms' orbitals, made orthogonal by Löwdin's method, and our own script averages over energy, so counts and shares are approximate.", "A shell's centre is the mean energy of the middle 80% of its filled states, over all its element's atoms, and its marks are the means around their 10% and 90% points. Its count includes its share of the bonds, so a formally empty shell has one too.", "Energies are from the Fermi level, and states are counted down to −12 eV, or −17 for Al 3p and Si 3p. A shell may have gaps between its marks, so its centre is a mean and needn't be a level. Weight in a distant band can pull a mark far out, and the centre too.", "Densities of states are of both spins, and are converged to about 5%, except beside narrow peaks and in dips. Those at the Fermi level are averaged over about 0.1 eV, so beside a steep edge they take in its tail.", "The rest of the states lies in shells that aren't named, such as most elements' outer s, or in no orbital, as between the atoms. Most metals' empty p shells aren't projected on, so their neighbours' counts and shares take in part of that weight.", "The remaining notes are on the crystal's structure and ground state.", "r²SCAN puts the magnetic metals Cr, Fe and Co too low in energy beside many of their compounds, so one that has been made can seem unstable, most of all where that element is among its competing phases.", "r²SCAN can give a metal moments that are too large, or that the real one lacks, and can choose the wrong order."], "caution": "The crystal's structure or ground state is in some doubt; see the notes after the results.", "structure": {"cell": {"a": 3.629, "b": 3.634, "c": 3.74}, "sites": [["Mn", "1a", 0, 0, 0], ["Fe", "1g", 0, 0.5, 0.5], ["Al", "1d", 0.5, 0, 0.5], ["Si", "1f", 0.5, 0.5, 0]], "relaxed_in": "r²SCAN", "starting_structure": "a calculated one from the Alexandria database"}, "values": {"filled_shells": {"Mn 3d": {"electrons_per_atom": 5.9, "centre_eV": -2.79, "lower_mark_eV": -5.1, "upper_mark_eV": -1.0}, "Fe 3d": {"electrons_per_atom": 6.9, "centre_eV": -2.85, "lower_mark_eV": -5.0, "upper_mark_eV": -1.1}, "Al 3p": {"electrons_per_atom": 2.4, "centre_eV": -5.12, "lower_mark_eV": -10.5, "upper_mark_eV": -1.6}, "Si 3p": {"electrons_per_atom": 3.1, "centre_eV": -4.89, "lower_mark_eV": -8.2, "upper_mark_eV": -1.7}}, "states_at_the_fermi_level_per_eV_per_atom": 0.32, "mean_states_per_eV_per_atom_in_ranges_from_the_fermi_level": {"−1.5 to 0 eV": 0.46, "−0.3 to 0 eV": 0.3, "0 to 0.3 eV": 0.39, "0 to 1.5 eV": 0.69}, "shares_at_the_fermi_level_percent": {"Mn 3d": 38, "Fe 3d": 34, "Si 3p": 10, "Al 3p": 6, "the rest": 12}, "states_at_the_fermi_level_per_eV_per_atom_of_its_element": {"Mn 3d": 0.48, "Fe 3d": 0.43, "Al 3p": 0.079, "Si 3p": 0.12}}, "ground_state": {"method": "r²SCAN", "program": "our DFT code", "energy_above_hull_meV_per_atom": 46, "magnetic_order": "antiferromagnetic"}, "notes_on_the_results": {"notes": ["Within 1.5 eV of the Fermi level the density of states, per eV and atom and averaged over about 0.1 eV, is highest (1.01) at +1.30 eV. Within 1.5 eV of the Fermi level it is lowest (0.27) at −0.45 eV.", "The remaining notes are on the crystal's structure and ground state.", "The crystal's relaxation moved far from the starting structure."]}, "run_times": {"this_property": ["Our DFT code, r²SCAN single point with density of states (8 atoms, 500 k-points, 2,916-point k-mesh for the density of states, spin-polarised): 25 s on 16 vCPUs (Intel Xeon)."]}}